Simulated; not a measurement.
{"formula": "SrCaAgSb", "space_group": "F-43m", "property": "piezoelectric response", "method": {"name": "r²SCAN+rVV10, from the Berry phases and stresses of strained cells, the Born charges and the vibrations at Γ, at 0 K, with the response to a field in r²SCAN", "program": "dft", "known_error": "In our tests of r²SCAN on three crystals like wurtzite, d₃₃ was 2 to 20% from the measured one, and a soft crystal's coefficients, or those whose electrons' and atoms' parts largely cancel, can be much further off."}, "notes": ["The coefficients are the independent ones of one domain, in Voigt's notation, with x along a and y in the plane of a and b. e is for a held strain, and d for a free crystal. Both change sign in the inverted crystal.", "The values leave out spin–orbit coupling."], "caution": "Some of these results are doubtful; see the notes after them.", "values": {"largest_longitudinal_e_C_per_m2": null, "largest_longitudinal_d_pC_per_N": null, "largest_shear_d_pC_per_N": null, "size_of_hydrostatic_d_pC_per_N": null, "largest_longitudinal_g_mV_m_per_N": null, "largest_thickness_coupling_k2_percent": null, "largest_shear_thickness_coupling_k2_percent": null, "largest_clamped_film_e31f_C_per_m2": null, "largest_harvesting_figure_GPa": null, "e_C_per_m2": null, "d_pC_per_N": null}, "structure": {"cell": {"a": 7.694}, "sites": [["Sr", "4a", 0, 0, 0], ["Ca", "4b", 0.5, 0.5, 0.5], ["Ag", "4c", 0.25, 0.25, 0.25], ["Sb", "4d", 0.75, 0.75, 0.75]], "relaxed_in": "r²SCAN+rVV10", "starting_structure": "a calculated one from the Alexandria database"}, "ground_state": {"method": "r²SCAN+rVV10", "program": "dft", "energy_above_hull_meV_per_atom": 113, "magnetic_order": "none"}, "notes_on_the_results": {"notes": ["Those differ slightly, which adds to the error of any difference between the runs, and can by itself fail a check.", "The numbers that follow are only as calculated, and are too unsure to count as results. In r²SCAN+rVV10 the least direct gap is only 0.29 eV, under our limit of 0.3 eV, below which the response to a field may not be converged.", "Piezoelectric stress coefficient: e₁₄ = −0.24 C/m². Strain coefficient, for a free crystal, as calculated but too unsure to count: d₁₄ = −10.4 pC/N.", "Elastic constants, with the atoms free and no field: C₁₁ = 84.0, C₁₂ = 20.4 and C₄₄ = 22.6 GPa.", "The longitudinal e is largest in size along [111], at −0.27 C/m². Of that, +0.15 comes from the electrons with the atoms held, and −0.42 from the atoms' shifts, to which the vibration at 124 cm⁻¹ (53% Sr and 37% Sb, by kinetic energy) gives −0.33.", "A plate's most nearly longitudinal thickness vibration has a coupling k² of up to 0.2%, with the plate's normal along [111]. Along it, the static permittivity with the cell held is 64.6, and the stiffness against stretching is 72 GPa. A shear thickness vibration's k² is up to 0.4%, with the normal along [110]. Its motion is along (x, y, z) = (0.00, 0.00, 1.00), with an e of 0.24 C/m² in size and a stiffness at zero field of 22.6 GPa. The static permittivity along that normal is 64.6.", "In a film that its substrate holds in the plane, the transverse coefficient e₃₁,f, which is the charge on its faces for a stretch in the plane, is up to 0.28 C/m² in size, with the film's normal along (x, y, z) = (0.40, 0.40, 0.83). With that normal, e₃₁,f is +0.28 C/m² for a stretch along (x, y, z) = (0.71, −0.71, 0.00), against +0.06 for one across that. Of the +0.28, −0.15 comes from the electrons with the atoms held, and +0.43 from the atoms' shifts, to which the vibration at 124 cm⁻¹ (53% Sr and 37% Sb, by kinetic energy) gives +0.34. The harvesting figure e₃₁,f²/ε is up to 0.14 GPa, with the normal along (x, y, z) = (0.40, 0.40, 0.83), where the film's relative permittivity is 64.8.", "In size, the largest longitudinal d is 6.0 pC/N, along [111]. The largest voltage coefficient g of a plate with electrodes on its faces, which is d over the free crystal's permittivity, both along its normal, is 10.5 mV m/N, along [111]. The largest shear coefficient of any cut is 10.4 pC/N in size, with the field along [001], and the shear in the plane normal to the field. The crystal isn't polar, so an equal pressure on all sides gives no polarisation.", "A run warned that its k-mesh is coarse for the Berry phase, since the states at two neighbouring points overlap by only 0.65. So e and the figures that follow from it may be off, by an amount that we haven't tested.", "The remaining notes are on the crystal's structure and ground state.", "In r²SCAN+rVV10, a gap as narrow as this crystal's is often half the real one, or less."]}, "run_times": {"this_property": ["r²SCAN+rVV10 finite-difference Γ-point phonons with their ground state (4 atoms, 7×7×7 k-mesh): 25 s on 16 vCPUs (Intel Xeon).", "r²SCAN DFPT permittivity and Born charges with their ground state (4 atoms, 7×7×7 k-mesh, 11×11×11 k-mesh for the density and further k-points of its own for the field's response): 4.4 min on 4 vCPUs (Intel Xeon).", "r²SCAN+rVV10 single point with Berry-phase polarisation, 2 runs (4 atoms, 9×9×9 k-mesh): 18 to 45 s each on 4 vCPUs (Intel Xeon).", "r²SCAN+rVV10 single point with Berry-phase polarisation (4 atoms, 9×9×9 k-mesh): 1.7 min on 4 vCPUs (Intel Xeon).", "Together these used 35 vCPU-minutes."]}}